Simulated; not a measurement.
{"formula": "Sr2NiAgAs2", "space_group": "P-6m2", "property": "plasma frequency and Fermi velocity", "method": {"name": "r²SCAN", "program": "The DFT code and BoltzTraP2 26.3.1", "known_error": "In our tests on 28 metals, its plasma frequencies missed the measured ones by 13% in the median and were mostly too high, most of all in the magnets Fe and FeSn, at 1.7 and 2.6 times the measured."}, "notes": ["BoltzTraP2 interpolated the bands from 288 irreducible k-points. The sums over the Fermi surface are at 300 K, without spin–orbit coupling. The plasma frequency is Drude's, unscreened. All electrons are taken to have one mean free path λ, which isn't calculated. Correlations that make electrons heavier are left out.", "These are the figures of the magnetic order that is given, and can change much with that order."], "caution": "The crystal's structure or ground state is in some doubt; see the notes after the results.", "values": {"plasma_frequency_eV": 3.16, "rms_fermi_velocity_1e5_m_per_s": 4.05, "resistivity_times_mean_free_path_1e-16_ohm_m2": 25.6, "lowest_plasma_frequency_eV": 0.46, "highest_plasma_frequency_eV": 3.86, "resistivity_times_mean_free_path_along_best_axis_1e-16_ohm_m2": 17.8, "resistivity_times_mean_free_path_along_worst_axis_1e-16_ohm_m2": 220, "spin_polarisation_of_current_percent": -5}, "structure": {"cell": {"a": 4.303, "c": 8.752}, "sites": [["Sr", "2g", 0, 0, 0.2401], ["Ni", "1c", "1/3", "2/3", 0], ["Ag", "1f", "2/3", "1/3", 0.5], ["As", "1d", "1/3", "2/3", 0.5], ["As", "1e", "2/3", "1/3", 0]], "relaxed_in": "r²SCAN", "starting_structure": "a calculated one from the Open Quantum Materials Database"}, "ground_state": {"method": "r²SCAN", "program": "dft", "energy_above_hull_meV_per_atom": 68, "magnetic_order": "ferromagnetic", "kind_of_order_is_decided_in_this_method": false}, "notes_on_the_results": {"notes": ["The plasma frequency is 3.86 eV in the ab plane and 0.46 along c, with a root mean square of 3.16.", "The resistivity times λ is 17.8 × 10⁻¹⁶ Ω m² in the ab plane and 220 along c, with a harmonic mean of 25.6.", "The mean plasma frequency is 2.18 eV for the majority spin and 2.30 eV for the minority spin, which add in squares. In these sums the two spins have 0.13 and 0.42 states per eV and atom, with root-mean-square velocities of 5.81 and 3.35 × 10⁵ m/s. With one relaxation time, the current's spin polarisation is 5%, in favour of the minority spin.", "The remaining notes are on the crystal's structure and ground state.", "The magnetic order is undecided, since the lowest states are too close to rank with confidence. DFT often gives a metal weak moments that the real one lacks, so this one's may not be real."]}, "run_times": {"this_property": ["r²SCAN single point with band energies, 5 runs (6 atoms, 864 k-points, spin-polarised): from 19 s (bands at 288 k-points) to 26 s (bands at 135 k-points) on 16 vCPUs (AMD EPYC), summing to 1.9 min.", "BoltzTraP2, band interpolation and Boltzmann transport, 3 runs (6 atoms, 8 bands): from 7 s (64 irreducible k-points) to 9 s (288 irreducible k-points) on 4 vCPUs (AMD EPYC), summing to 23 s.", "Together these used 32 vCPU-minutes."]}}